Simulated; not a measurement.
{"formula": "HfMnSb2", "space_group": "P-3m1", "property": "surface energy and work function", "of": {"face": "(0 1 -1 1)", "termination": "half a plane of Mn, with Sb at 1.34 Å beneath it as cut"}, "method": {"name": "r²SCAN on a slab", "program": "dft", "known_error": "In our r²SCAN tests on four faces of Fe and Ni, work functions were 0.25 to 1.0 eV too low, and Fe's mean surface energy matched measurement; other magnets' are untested."}, "notes": ["The slab was started in the crystal's magnetic order, and no other was tried at the face.", "The surface stress is rough: in our test on one face of a metal, it went from 0.8 to 1.9 N/m with the mesh and the thickness.", "The moments are sizes, for each element's outermost atoms, however deep those lie. Each is within a sphere whose radius is about 0.4 of its atom's shortest bond, so a change in that bond at the face changes the value by that alone.", "The cut leaves half of one plane on each side, and a face that ends in a whole plane can have very different values.", "The cut breaks 9.9 Mn–Sb (2.81 Å), 6.6 Hf–Sb (2.91 Å) and 3.3 Hf–Mn (3.26 Å) bonds per nm², for the two new faces together.", "The slab is bare and stoichiometric. A learned potential (PET-OMat) chose its cut and starting positions, from which r²SCAN relaxed it. A reconstruction may have been missed, and no other thickness was tried.", "The values leave out spin–orbit coupling.", "The remaining notes are on the crystal's structure and ground state.", "r²SCAN can give a metal moments that are too large, or that the real one lacks, and can choose the wrong order."], "caution": "Some of these results are doubtful; see the notes after them.", "structure": {"cell": {"a": 4.076, "c": 6.513}, "sites": [["Hf", "1a", 0, 0, 0], ["Mn", "1b", 0, 0, 0.5], ["Sb", "2d", "1/3", "2/3", 0.2636]], "relaxed_in": "r²SCAN", "starting_structure": "a calculated one from the Materials Cloud three-dimensional crystals database, as copied in the data set Massive Atomic Diversity", "slab": {"atoms": 32, "thickness_A": 12.4, "surface_cell": {"a": 7.68, "b": 8.15, "gamma": 74.6}}}, "values": {"surface_energy_J_per_m2": 0.85, "work_function_eV": 4.63, "tensile_surface_stress_averaged_over_directions_N_per_m": -0.1, "outer_atoms_move_out_from_slab_middle_A": {"Mn": -2.39}, "moment_within_spheres_of_topmost_atoms_μB": {"Mn": 3.66}, "their_moment_within_spheres_in_the_crystal_μB": {"Mn": 4.07}}, "ground_state": {"method": "r²SCAN", "program": "dft", "energy_above_hull_meV_per_atom": 0, "magnetic_order": "ferromagnetic"}, "notes_on_the_results": {"notes": ["Relaxing forms new Mn–Sb bonds of 2.67 Å in place of severed ones.", "It moves Mn atoms by up to 2.4 Å, so the values are of a face that has rearranged, and may no longer end as it was cut."]}, "run_times": {"this_property": ["The learned potential PET-OMat, first guess at the structure, which DFT may not use (4 atoms): 11 s on 4 vCPUs (AMD EPYC).", "The learned potential PET-OMat, screening and relaxations of candidate slabs, 3 runs (at most 96 atoms): from 24 s (1 face) to 85 s (12 faces) on 16 vCPUs, summing to 2.2 min.", "r²SCAN relaxation in a fixed cell (32 atoms, 25 k-points, spin-polarised, cell with vacuum, 7 steps): 3.3 min on 16 vCPUs (Intel Xeon).", "r²SCAN single point (32 atoms, 56 k-points, spin-polarised, cell with vacuum): 2.1 min on 16 vCPUs (AMD EPYC).", "r²SCAN single point (8 atoms, 1,176 k-points, spin-polarised): 6 s on one H100 GPU.", "r²SCAN single point, 4 runs (spin-polarised): from 75 s (8 atoms, 1,120 k-points) to 4.5 min (24 atoms, 112 k-points, cell with vacuum) on 4 vCPUs, summing to 10 min.", "r²SCAN relaxation in a fixed cell (24 atoms, 54 k-points, spin-polarised, cell with vacuum, 6 steps): 82 s on 16 vCPUs (AMD EPYC).", "r²SCAN relaxation in a fixed cell (12 atoms, 54 k-points, spin-polarised, cell with vacuum, 6 steps): 4 s on one H100 GPU.", "Together these used 3.1 vCPU-hours and 11 s of an H100.", "These runs were for 3 cuts of its faces together."]}}